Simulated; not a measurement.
{"material": "amorphous SiO₂/largely crystalline HfO₂ with an oxide layer of 50% Ga and 50% Sr", "family": "dipole layers between amorphous silica and largely crystalline hafnia", "design": {"dopant": "Sr", "codopant": "Ga", "share": 50}, "added_cations_1e14_per_cm2": {"Ga": 3.63, "Sr": 3.63}, "method": "Learned potentials made this structure. NEP89 quenched the two films, and PET-MAD relaxed them, and then, with every mass set to 25 u, melted the middle of the stack at 5000 K, held it at 3200 K for 4.5 ps, cooled it to 1400 K in 9 ps and then to 100 K, and relaxed it. r²SCAN at 500 eV (PAW, Γ point, dipole correction) then relaxed it for up to 12 steps, towards 0.12 eV/Å. Atoms tagged 0 stayed where the potentials put them, and those tagged 2 moved as one body. The undoped stacks' and crystalline oxides' values were calculated beforehand in the DFT code, with the same PAW files. A threshold shift is the vacuum step of a blank, which is the same stack with a layer of HfO₂, less this stack's.", "check_against_measurements": "This method missed its check: for six elements, differences between mean shifts were 0.32 V off, where 0.25 was allowed and predicting no change gives 0.44. That supports a large change's direction, and not its size. The other quantities are unchecked. No measured shift was compared for Ga. Measured with Sr alone, in other stacks: the most negative of five caps of unknown dose (Kirsch et al., Applied Physics Letters, 2008), whose shifts were 0.25 to 0.6 V in size (Sivasubramani et al., VLSI Symposium 2007).", "limits": "There is no silicon channel, gate metal or fixed charge, and the layer was put at the interface by hand. The potentials have no explicit long-range electrostatics. PET-MAD's energies favour large dipoles more than r²SCAN's do, so it probably exaggerates differences between layers. The slab's free faces can set its gap. The melt's height is fixed by an assumed volume for each oxide, which the added thickness mostly repeats.", "note": "This is one small glass. Its step scatters from glass to glass by 0.6 to 1.2 V, depending on the layer, so only the mean of many is a prediction. A state's shares are as the DFT code divides it among the atoms, and another division would give other shares.", "zero_of_the_shifts": "The blank only adds HfO₂ to HfO₂, which should shift nothing, yet its vacuum step lies 0.26 ± 0.05 V from that of the stack with no layer, for an unknown cause. So the zero of these shifts is unsure by about that much, and those from the blank were mostly more negative than the measured ones.", "threshold_shift_of_all_cells_V": {"mean": -0.615, "standard_error": 0.08, "cells": 128, "mean_from_the_stack_with_no_layer": -0.35}, "r2SCAN": {"vacuum_step_hafnia_less_silica_eV": -0.439, "slab_gap_eV": 4.21, "highest_filled_state_shares": {"O": 0.95, "Si": 0.0, "Hf": 0.01, "Sr": 0.01, "Ga": 0.02}, "lowest_empty_state_shares": {"O": 0.65, "Si": 0.11, "Hf": 0.08, "Sr": 0.09, "Ga": 0.07}, "threshold_shift_V": -1.145, "largest_force_left_eV_per_angstrom": 0.06, "dopants": {"Ga": {"effective_coordination_number": 4.34, "oxygen_bond_angstrom": 1.888, "share_of_its_oxygens_on_Si": 0.29, "share_of_its_oxygens_on_Hf": 0.71}, "Sr": {"effective_coordination_number": 5.4, "oxygen_bond_angstrom": 2.536, "share_of_its_oxygens_on_Si": 0.18, "share_of_its_oxygens_on_Hf": 0.76}}, "Si_O_Si_bridges": 44, "oxygens_on_one_Si": 8, "O_O_bonds": 0}, "structure_from_the_learned_potentials": {"cell_angstrom": [10.5, 10.5, 29.0], "elements": "O O Si O O O O Si O O O Si O O O Si O Si Si O O O O O O O Si O Si Si O O O Si O O Si O Si O Si O O O O Si O O Si O Si O O O O Si O O Si O O Si Si O O Si Si O Si Si O O O Hf O Hf O Hf Hf Hf Hf Hf O O O O O Hf O O O O O O O Hf O Hf O Hf O Hf O O Hf O Hf O Hf O O O Hf O O O O Hf O O O O O Hf O Hf Hf O O O Hf O Hf O O O O Hf O Hf O O O O Sr Sr O O Sr O Sr Ga O O O O O Ga O Ga Ga O", "tags": "011101100111100111110100110110010101000001100110000011000111101100001101111222121222221211121211222122211122121111222122121211211211111122222121111111111111111111", "positions_angstrom": [[8.967, 6.445, 8.334], [8.461, 0.424, 15.389], [1.292, 3.342, 12.162], [5.112, 6.859, 9.851], [9.405, 0.626, 8.221], [7.899, 4.139, 12.89], [9.11, 5.016, 10.443], [9.169, 3.607, 6.466], [5.308, 5.463, 5.507], [7.624, 1.262, 12.964], [9.733, 10.323, 13.119], [6.73, 7.704, 13.842], [3.812, 8.486, 12.089], [7.286, 8.563, 8.098], [1.901, 3.538, 7.747], [0.446, 0.339, 12.155], [8.236, 0.078, 10.544], [2.046, 4.335, 9.177], [9.547, 10.334, 9.602], [2.777, 9.572, 9.898], [4.008, 9.13, 7.587], [3.623, 4.747, 9.337], [6.119, 5.39, 7.939], [0.86, 5.498, 9.008], [5.773, 9.417, 10.595], [7.225, 9.289, 13.715], [3.455, 10.267, 8.583], [8.809, 2.571, 11.024], [3.025, 9.718, 11.507], [6.698, 5.622, 6.388], [3.082, 10.198, 5.425], [0.234, 0.336, 10.554], [2.336, 0.606, 7.759], [8.272, 10.5, 13.876], [7.866, 4.524, 6.04], [0.871, 1.825, 12.555], [9.377, 0.523, 6.594], [7.292, 7.122, 6.032], [1.704, 3.716, 6.145], [3.676, 7.601, 5.292], [1.979, 0.696, 6.164], [1.688, 9.852, 12.417], [6.2, 7.311, 12.351], [3.804, 6.419, 7.471], [4.608, 0.813, 9.105], [3.64, 4.65, 13.671], [6.23, 1.652, 10.903], [8.884, 2.026, 6.141], [8.414, 7.812, 9.009], [9.402, 3.874, 8.051], [4.685, 5.792, 8.663], [0.396, 0.261, 6.016], [1.707, 3.526, 10.584], [2.375, 3.68, 13.302], [2.661, 4.949, 5.582], [9.754, 5.168, 8.956], [0.123, 4.007, 5.783], [10.442, 4.202, 12.477], [7.76, 1.405, 11.301], [3.494, 5.944, 12.767], [7.623, 7.547, 10.371], [7.172, 8.71, 6.464], [8.993, 4.049, 11.727], [3.979, 0.548, 11.65], [8.358, 9.813, 6.095], [4.127, 9.036, 5.971], [3.829, 6.07, 5.889], [2.122, 2.226, 5.588], [6.071, 7.797, 10.793], [5.198, 0.446, 10.571], [5.762, 9.239, 5.798], [9.691, 8.765, 9.284], [2.056, 4.302, 18.061], [7.047, 2.155, 17.035], [2.444, 6.951, 17.553], [3.853, 9.415, 22.174], [0.351, 5.534, 23.654], [2.1, 1.578, 23.277], [4.216, 6.796, 16.542], [7.348, 4.171, 22.184], [5.685, 5.069, 19.498], [2.101, 6.831, 23.282], [9.091, 5.581, 21.702], [7.353, 7.979, 23.708], [9.089, 0.33, 21.69], [0.351, 7.977, 23.704], [5.776, 3.012, 18.39], [0.35, 4.168, 22.179], [3.962, 9.654, 20.037], [2.86, 7.96, 15.131], [9.378, 10.071, 18.037], [5.604, 8.301, 21.893], [3.82, 4.205, 19.993], [2.1, 5.58, 21.698], [0.579, 1.74, 19.332], [0.236, 8.523, 18.372], [7.348, 2.726, 23.706], [7.35, 9.417, 22.174], [9.097, 3.055, 21.89], [9.012, 5.909, 19.537], [9.1, 8.301, 21.89], [0.349, 9.416, 22.175], [7.345, 0.284, 23.648], [8.997, 7.561, 18.429], [5.417, 8.206, 19.473], [0.378, 9.737, 20.095], [9.096, 1.58, 23.276], [5.599, 3.054, 21.892], [2.168, 0.394, 19.57], [5.602, 5.583, 21.7], [8.928, 2.129, 17.862], [0.517, 2.995, 16.269], [0.029, 3.45, 18.19], [6.8, 6.762, 19.397], [3.852, 0.281, 23.647], [2.102, 3.051, 21.887], [0.351, 2.724, 23.699], [9.253, 0.786, 19.561], [5.598, 0.331, 21.688], [3.851, 7.976, 23.704], [4.05, 6.763, 19.803], [2.101, 8.301, 21.89], [7.517, 1.667, 20.009], [5.602, 6.83, 23.286], [6.904, 9.557, 20.007], [6.548, 2.898, 14.038], [5.598, 1.577, 23.277], [4.915, 5.333, 17.628], [4.97, 3.791, 13.419], [0.342, 0.283, 23.646], [5.79, 0.926, 19.672], [9.265, 4.923, 17.828], [2.257, 5.804, 19.496], [6.204, 0.409, 17.763], [5.922, 1.543, 15.342], [0.251, 4.464, 20.023], [7.347, 5.534, 23.664], [9.099, 6.831, 23.286], [3.847, 2.723, 23.706], [3.851, 4.168, 22.181], [2.098, 0.328, 21.694], [5.303, 7.594, 14.699], [3.85, 5.533, 23.656], [0.622, 6.947, 19.613], [9.192, 5.067, 15.112], [7.73, 8.76, 16.796], [5.184, 8.308, 17.468], [0.98, 5.496, 15.467], [4.122, 0.228, 16.504], [3.756, 1.551, 19.122], [0.209, 0.578, 16.175], [1.37, 7.177, 15.912], [7.362, 3.626, 15.655], [0.127, 8.411, 16.309], [7.502, 4.451, 20.091], [7.833, 6.991, 14.717], [3.57, 5.085, 15.257], [3.742, 7.525, 13.57], [3.278, 2.59, 16.527], [3.81, 3.207, 18.197], [2.078, 4.032, 16.074], [1.877, 10.016, 17.842]]}, "structure_after_r2SCAN": {"cell_angstrom": [10.5, 10.5, 29.0], "elements": "O O Si O O O O Si O O O Si O O O Si O Si Si O O O O O O O Si O Si Si O O O Si O O Si O Si O Si O O O O Si O O Si O Si O O O O Si O O Si O O Si Si O O Si Si O Si Si O O O Hf O Hf O Hf Hf Hf Hf Hf O O O O O Hf O O O O O O O Hf O Hf O Hf O Hf O O Hf O Hf O Hf O O O Hf O O O O Hf O O O O O Hf O Hf Hf O O O Hf O Hf O O O O Hf O Hf O O O O Sr Sr O O Sr O Sr Ga O O O O O Ga O Ga Ga O", "tags": "011101100111100111110100110110010101000001100110000011000111101100001101111222121222221211121211222122211122121111222122121211211211111122222121111111111111111111", "positions_angstrom": [[8.967, 6.445, 8.334], [8.547, 0.274, 15.284], [1.347, 3.254, 12.099], [5.115, 6.881, 9.806], [9.405, 0.626, 8.221], [7.99, 4.074, 12.839], [9.124, 5.019, 10.438], [9.169, 3.607, 6.466], [5.308, 5.463, 5.507], [7.742, 1.211, 12.89], [9.795, 10.189, 13.018], [6.828, 7.624, 13.725], [3.893, 8.415, 12.006], [7.286, 8.563, 8.098], [1.901, 3.538, 7.747], [0.513, 0.254, 12.101], [8.311, 0.03, 10.524], [2.047, 4.331, 9.168], [9.607, 10.298, 9.572], [2.806, 9.566, 9.896], [4.008, 9.13, 7.587], [3.622, 4.749, 9.329], [6.119, 5.39, 7.939], [0.86, 5.498, 9.008], [5.83, 9.411, 10.542], [7.26, 9.221, 13.536], [3.455, 10.267, 8.583], [8.89, 2.541, 10.937], [3.105, 9.672, 11.498], [6.698, 5.622, 6.388], [3.082, 10.198, 5.425], [0.329, 0.255, 10.496], [2.336, 0.606, 7.759], [8.333, 10.398, 13.766], [7.866, 4.524, 6.04], [0.87, 1.757, 12.505], [9.377, 0.523, 6.594], [7.292, 7.122, 6.032], [1.704, 3.716, 6.145], [3.676, 7.601, 5.292], [1.979, 0.696, 6.164], [1.782, 9.821, 12.418], [6.203, 7.217, 12.274], [3.804, 6.419, 7.471], [4.608, 0.813, 9.105], [3.772, 4.521, 13.479], [6.312, 1.628, 10.838], [8.884, 2.026, 6.141], [8.414, 7.812, 9.009], [9.402, 3.874, 8.051], [4.685, 5.792, 8.663], [0.396, 0.261, 6.016], [1.726, 3.439, 10.514], [2.499, 3.531, 13.179], [2.661, 4.949, 5.582], [9.754, 5.168, 8.956], [0.123, 4.007, 5.783], [10.531, 4.154, 12.409], [7.842, 1.379, 11.236], [3.599, 5.807, 12.563], [7.646, 7.546, 10.37], [7.172, 8.71, 6.464], [9.076, 4.002, 11.68], [4.068, 0.496, 11.662], [8.358, 9.813, 6.095], [4.127, 9.036, 5.971], [3.829, 6.07, 5.889], [2.122, 2.226, 5.588], [6.079, 7.791, 10.754], [5.253, 0.436, 10.546], [5.762, 9.239, 5.798], [9.721, 8.736, 9.225], [2.23, 4.097, 17.816], [7.231, 1.945, 16.864], [2.537, 6.766, 17.358], [4.026, 9.201, 21.93], [0.524, 5.32, 23.41], [2.273, 1.365, 23.033], [4.336, 6.636, 16.38], [7.521, 3.957, 21.94], [5.851, 4.852, 19.259], [2.274, 6.617, 23.038], [9.264, 5.368, 21.458], [7.526, 7.765, 23.465], [9.261, 0.117, 21.447], [0.523, 7.763, 23.461], [5.921, 2.809, 18.181], [0.523, 3.954, 21.935], [4.136, 9.471, 19.8], [2.988, 7.812, 14.951], [9.574, 9.862, 17.808], [5.776, 8.087, 21.649], [3.982, 3.996, 19.756], [2.272, 5.366, 21.455], [0.764, 1.53, 19.105], [0.419, 8.284, 18.142], [7.521, 2.512, 23.462], [7.523, 9.203, 21.93], [9.27, 2.841, 21.646], [9.18, 5.704, 19.312], [9.272, 8.087, 21.646], [0.522, 9.202, 21.932], [7.518, 0.07, 23.404], [9.163, 7.363, 18.228], [5.574, 7.984, 19.28], [0.562, 9.515, 19.851], [9.269, 1.367, 23.032], [5.772, 2.841, 21.649], [2.34, 0.174, 19.327], [5.775, 5.369, 21.456], [9.126, 1.923, 17.65], [0.674, 2.785, 16.041], [0.216, 3.231, 17.968], [6.96, 6.549, 19.135], [4.025, 0.067, 23.403], [2.275, 2.838, 21.643], [0.524, 2.51, 23.456], [9.432, 0.57, 19.332], [5.77, 0.118, 21.445], [4.024, 7.762, 23.46], [4.192, 6.557, 19.587], [2.274, 8.088, 21.646], [7.673, 1.443, 19.72], [5.775, 6.616, 23.043], [7.069, 9.34, 19.754], [6.653, 2.833, 13.949], [5.771, 1.363, 23.033], [5.07, 5.151, 17.401], [5.089, 3.66, 13.2], [0.515, 0.07, 23.403], [5.928, 0.721, 19.436], [9.466, 4.729, 17.607], [2.401, 5.592, 19.278], [6.341, 0.208, 17.529], [6.068, 1.408, 15.158], [0.441, 4.251, 19.787], [7.52, 5.32, 23.42], [9.272, 6.618, 23.042], [4.02, 2.51, 23.462], [4.024, 3.954, 21.937], [2.27, 0.115, 21.45], [5.432, 7.46, 14.6], [4.023, 5.32, 23.412], [0.769, 6.736, 19.424], [9.303, 5.01, 15.075], [7.838, 8.598, 16.701], [5.311, 8.13, 17.293], [1.149, 5.289, 15.203], [4.274, 0.046, 16.231], [3.895, 1.354, 18.847], [0.364, 0.36, 15.964], [1.516, 6.97, 15.677], [7.495, 3.499, 15.568], [0.238, 8.161, 16.08], [7.673, 4.24, 19.848], [7.987, 6.942, 14.54], [3.742, 4.965, 15.055], [3.897, 7.35, 13.424], [3.451, 2.424, 16.249], [3.959, 3.021, 17.942], [2.223, 3.826, 15.82], [2.042, 9.808, 17.592]]}, "run_times": ["melt and quench of 2 cells with the learned potential PET-MAD, 64 runs (162 atoms): 2,303 to 5,479 s each on 4 vCPUs (AMD EPYC, Intel Xeon).", "r²SCAN relaxation, 128 runs (162 atoms): 106 to 926 s each on 16 vCPUs (AMD EPYC, Intel Xeon).", "HSE06 single point, 4 runs (162 atoms): 407 to 569 s each on 16 vCPUs (AMD EPYC)."]}